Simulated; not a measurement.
{"formula": "Co2B", "space_group": "Fddd", "property": "magnetic moments under pressure", "method": {"name": "r²SCAN, from cells of slightly less and more volume with the shape and atoms relaxed, at 0 K", "program": "dft", "known_error": "In our tests of r²SCAN on three strongly magnetic metals, the net moment's fall with pressure was within 12% of the measured one in two of them, but three times too small in YFe₂, and in 29 crystals whose d ln m/d ln V was 1 or more, another meta-GGA found no magnetic order in half, and typically differed by a factor of two in the rest."}, "notes": ["The remaining notes are on the crystal's structure and ground state.", "r²SCAN puts the magnetic metals Cr, Fe and Co too low in energy beside many of their compounds, so one that has been made can seem unstable, most of all where that element is among its competing phases.", "r²SCAN can give a metal moments that are too large, or that the real one lacks, and can choose the wrong order."], "caution": "Some of these results are doubtful; see the notes after them.", "structure": {"origin_choice": 2, "cell": {"a": 4.073, "b": 7.212, "c": 14.053}, "sites": [["Co", "16f", 0.125, 0.2925, 0.125], ["Co", "16g", 0.125, 0.125, 0.5416], ["B", "16g", 0.125, 0.125, 0.0006]], "relaxed_in": "r²SCAN", "starting_structure": "a calculated one from the Alexandria database"}, "values": {"log_moment_slope_with_log_volume": 0.81, "hydrostatic_bulk_modulus_GPa": 279}, "ground_state": {"method": "r²SCAN", "program": "dft", "energy_above_hull_meV_per_atom": 8, "magnetic_order": "ferromagnetic"}, "notes_on_the_results": {"notes": ["With 2% less and more volume (steps of 0.02 in ln V), and the shape and atoms relaxed, in the same magnetic order, the pressure changes by +5.82 and −5.33 GPa, which is a bulk modulus of 279 GPa. Each 1% of volume changes a by 0.30%, b by 0.37% and c by 0.32%.", "The integral of the spin density's size, which is 1.06 μB per atom, changes by −1.68% when squeezed and by +1.57% when stretched, so d ln m/d ln V is 0.81. The net moment changes by −0.037 and +0.033 μB per formula unit.", "Its elastic constants didn't settle whether the structure is mechanically stable, and these results are for it with its symmetry kept."]}, "run_times": {"this_property": ["r²SCAN relaxation in a fixed cell, 8 runs (12 atoms, 1,029 k-points, spin-polarised): from 21 s (1 step) to 40 s (4 steps) on 16 vCPUs (AMD EPYC), summing to 4.2 min."]}}